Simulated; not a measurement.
{"formula": "BiSbTe3", "space_group": "R3m", "property": "point defect", "of": {"defect": "Te on Sb's site"}, "method": {"name": "r²SCAN+rVV10 supercell at one k-point, searched from several starting structures in PBEsol, corrected for its size, and set against HSE06's band edges", "program": "VASP 6.6.1, with our DFT code for the band edges and the permittivity, and pydefect 0.10.1 for the correction", "known_error": "This sort of defect wasn't checked systematically, but donors' levels deeper than 0.1 eV were 0.4 eV from measured ones on average, and anion vacancies' 0.6 eV; formation energies were 0.5 eV off for Schottky and Frenkel pairs, nearly all in halides, and a like calculation of neutral oxygen vacancies was 0.8 eV off."}, "notes": ["Charges from +1 to −1 were calculated, in a supercell of 50 atoms whose images lie 11.5 Å apart. There, at one mean-value k-point, away from Γ, VASP relaxed nine defect structures with PBEsol, and then, with r²SCAN+rVV10, the best at each charge that the defect held. A relaxation stops, often at its first step in the second functional, once it is predicted to gain under 4 meV more in the first or 8 meV in the second, and that gain is counted. One that runs out of steps may have up to 50 meV left. The size correction (after Kumagai and Oba) uses a static permittivity of 23 to 150 by axis, from our DFT code's perturbation theory with r²SCAN. That functional gives this crystal a direct gap of only 0.51 eV, so the permittivity is a rough one, from a coarse k-mesh that avoids the points of high symmetry.", "The remaining notes are on the crystal's structure and ground state.", "Without spin–orbit coupling, the gap in r²SCAN+rVV10 of a compound of Pb, Bi or Po can be far wider than the real one, as it is in PbTe and Bi₂Te₃.", "With spin–orbit coupling a gap in r²SCAN+rVV10 is usually too narrow, so it needn't be nearer the real one than the gap without."], "caution": "Some of these results are doubtful; see the notes after them.", "values": {"host_band_gap_eV": 0.64, "stable_charges": [1, 0, -1], "transition_levels": [{"charges": "+1/0", "above_valence_band_eV": 0.45, "below_conduction_band_eV": 0.19}, {"charges": "0/-1", "above_valence_band_eV": 0.45, "below_conduction_band_eV": 0.19}], "formation_energy_with_fermi_level_at_valence_band_top_eV": {"+1": 0.29, "0": 0.75, "-1": 1.2}, "formation_energy_with_fermi_level_in_mid_gap_eV": 0.62, "growth_for_these_energies": {"favours_the_defect": "most", "chemical_potentials_from_elements_at_0_K_eV": {"Te": 0.0, "Sb": -0.33}, "in_equilibrium_with": ["elemental Te", "solid Bi₂Te₃ from the Materials Project"]}, "opposite_growth": {"chemical_potentials_from_elements_at_0_K_eV": {"Te": -0.22, "Sb": 0.0}, "in_equilibrium_with": ["elemental Sb", "solid Bi₂Te₃ from the Materials Project"], "adds_to_formation_energy_eV": 0.56}, "unpaired_electrons": {"+1": 0, "0": 1, "-1": 0}, "capture_of_a_carrier": {"charge_before": 0, "captures": "hole", "zero_phonon_line_eV": 0.45, "relaxation_energy_eV": 0.22, "mean_phonon_energy_meV": 9, "huang_rhys_factor": 23.7, "classical_barrier_to_nonradiative_capture_eV": 0.06, "emission_peak_if_radiative_eV": null, "emission_width_at_300_K_eV": null}}, "structure": {"cell": {"a": 4.338, "c": 31.251}, "sites": [["Bi", "3a", 0, 0, 0], ["Sb", "3a", 0, 0, 0.2046], ["Te", "3a", 0, 0, 0.3893], ["Te", "3a", 0, 0, 0.6006], ["Te", "3a", 0, 0, 0.8181]], "relaxed_in": "r²SCAN+rVV10", "starting_structure": "a calculated one from the Materials Project"}, "ground_state": {"method": "r²SCAN+rVV10", "program": "our DFT code", "energy_above_hull_meV_per_atom": 2, "magnetic_order": "none"}, "notes_on_the_results": {"notes": ["Aligned by the mean electrostatic potential, HSE06's valence-band top lies 0.14 eV below r²SCAN+rVV10's, and its conduction-band bottom 0.03 eV above r²SCAN+rVV10's, whose gap is 0.47 eV with the supercell's settings. Spin–orbit coupling is left out, and may narrow that gap by up to about 1 eV. Unless it is said below, a deep level stays put while those edges move, so its depth changes by that edge's shift.", "At a charge of +1, it has 6 Te at 2.99 to 3.18 Å, where Sb had 6 Te at 3.01 to 3.18 Å. At a charge of 0, with one unpaired electron and 57% of the atoms' spin on two Te, it has 6 Te at 2.94 to 3.29 Å, where Sb had 6 Te at 3.01 to 3.18 Å. At a charge of −1, it has 5 Te at 2.87 to 3.34 Å, where Sb had 6 Te at 3.01 to 3.18 Å (of which 1 Te is now 3.52 Å away).", "These energies put the crystal 2 meV per atom above its competing phases of other formulas, which is within the functional's error, so it is taken as level with them, which narrows the chemical potentials' range or fixes them.", "At a charge of 0 the defect can capture a hole from the valence-band top, which frees 0.45 eV. The atoms then move, by 4.5 amu^½ Å in mass-weighted distance, and give 0.22 eV to phonons, so the emission peaks at 0.23 eV. Of that relaxation, 0.04 eV is the correction for the cell's size, mostly for the ions' polarisation beyond it. The motion and its forces are only those within the cell. By the forces that set off that motion, the phonons' mean energy is 9 meV, and so the Huang–Rhys factor is 24. That makes the band 0.11 eV wide at half its height in the cold, and 0.25 eV at 300 K. The two states' parabolas cross 0.06 eV up, which is the classical barrier to capture without light. Any error in HSE06's gap passes into these energies. Stiff modes rule the phonons' mean energy, so the Huang–Rhys factor is a lower bound. By these energies so much of what the capture frees goes to phonons that it would hardly give light, so its peak and width are only for information. In our tests in GaN, this method's emission peaks were 0.15 to 0.9 eV too low.", "The charge 0 is stable by only 0.01 eV, which is within this method's error, so it may not be stable at all. Only the nearest neighbours are listed, so longer bonds may be left out."]}, "run_times": {"this_property": ["Our DFT code, r²SCAN single point, 2 runs (5 atoms): 9 s (64 k-points) and 10 s (338 k-points) on 4 vCPUs.", "Our DFT code, r²SCAN single point with band energies, 4 runs (5 atoms): from 8 s (144 k-points, bands at 14 k-points) to 15 s (144 k-points, bands at 88 k-points) on 4 vCPUs, summing to 39 s.", "Our DFT code, HSE06 single point with band energies (5 atoms, 100 k-points, bands at 9 k-points): 97 s on 16 vCPUs (AMD EPYC).", "Our DFT code, r²SCAN DFPT permittivity and Born charges with their ground state (5 atoms, 50 k-points): 2.5 min on 4 vCPUs (AMD EPYC).", "Our DFT code, r²SCAN DFPT Γ-point phonons with their ground state (5 atoms, 50 k-points): 6.8 min on 4 vCPUs (Intel Xeon 6975P-C).", "pydefect, finite-size charge corrections, 11 runs: 2 to 3 s each on 4 vCPUs, summing to 31 s.", "Its runs, timed or not, include those on the perfect crystal, and any on an element, but not those behind its hull of competing phases."]}}